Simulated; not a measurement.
{"formula": "KNaLi2(SO4)2", "space_group": "P2_12_12_1", "property": "relaxed structure and formation energy", "method": {"name": "r²SCAN", "program": "dft", "known_error": "On oxides and halides in our tests, it missed measured formation enthalpies by 0.07 eV per atom and volumes by 1% on average. Its competing phases and elements may have used any of our builds. Put on one zero, their energies agreed within 0.13 meV per atom in nine of ten, but about one magnetic run in fifty ended in another state."}, "notes": ["A learned potential took the relaxation's first steps, and DFT finished it. No distortion of lower symmetry was looked for, except any that an order of spins or orbitals brings, so the crystal may be unstable against one.", "The hull is built from a list of measured and predicted phases of these elements, in the same method. Most of those were relaxed by a learned potential and then loosely by DFT, which in a few left the potential's cell as it was.", "A label such as Li1 counts that element's sites, in the structure's order.", "Our list of phases has no other structure of this formula, so none was compared.", "The gap in r²SCAN is typically 20 to 30% too narrow, by our tests."], "structure": {"cell": {"a": 4.918, "b": 7.747, "c": 18.937}, "sites": [["K", "4a", 0.0014, 0.0539, 0.072], ["Na", "4a", 0.0169, 0.2524, 0.2746], ["Li", "4a", 0.0068, 0.7457, 0.9097], ["Li", "4a", 0.0363, 0.1014, 0.8604], ["S", "4a", 0.0091, 0.549, 0.0589], ["S", "4a", 0.0342, 0.9675, 0.7077], ["O", "4a", 0.0189, 0.0702, 0.5183], ["O", "4a", 0.1078, 0.2004, 0.4042], ["O", "4a", 0.1335, 0.8091, 0.6718], ["O", "4a", 0.1317, 0.8897, 0.419], ["O", "4a", 0.1323, 0.1209, 0.6682], ["O", "4a", 0.1523, 0.9731, 0.7795], ["O", "4a", 0.1955, 0.4628, 0.5763], ["O", "4a", 0.2336, 0.532, 0.2896]], "relaxed_in": "r²SCAN", "before_relaxation": {"source": "a calculated one from the Materials Project", "space_group": "P2_12_12_1", "cell": {"a": 4.999, "b": 7.881, "c": 19.332}, "sites": [["K", "4a", 0.0024, 0.0566, 0.0727], ["Na", "4a", 0.0152, 0.2493, 0.2762], ["Li", "4a", 0.0048, 0.7437, 0.9112], ["Li", "4a", 0.0357, 0.0993, 0.8594], ["S", "4a", 0.0079, 0.5482, 0.0593], ["S", "4a", 0.0328, 0.9679, 0.7068], ["O", "4a", 0.0184, 0.0663, 0.5171], ["O", "4a", 0.1103, 0.199, 0.4053], ["O", "4a", 0.1286, 0.8107, 0.6712], ["O", "4a", 0.1309, 0.8909, 0.4181], ["O", "4a", 0.1317, 0.1192, 0.6677], ["O", "4a", 0.1502, 0.9728, 0.7776], ["O", "4a", 0.1996, 0.4616, 0.577], ["O", "4a", 0.2349, 0.5299, 0.2902]]}}, "values": {"formation_energy_eV_per_atom": -2.036, "energy_above_hull_meV_per_atom": 0, "cohesive_energy_eV_per_atom": 4.44, "band_gap_eV": 6.19, "gap_is_direct": false, "least_direct_gap_eV": 6.21, "density_g_per_cm3": 2.47, "volume_Å3_per_atom": 12.88, "magnetic_order": "none", "dimensions_of_bonding": 3, "is_polar": false, "nearest_neighbours_Å": {"S–O": 1.48, "Li–O": 1.89, "Na–O": 2.39, "K–O": 2.69}, "neighbours": {"K": "9 O (8 at 2.69 to 3.05 and 1 at 3.44 Å) and 2 Li at 3.38 and 3.42 Å [2 more O at 3.80 to 3.86 Å]", "Na": "7 O (6 at 2.39 to 2.64 and 1 at 2.96 Å) [1 more O at 3.36 Å]", "Li1 and Li2": "4 O at 1.89 to 1.98 Å [LiO₄ tetrahedron, angles 99 to 121°]", "S1 and S2": "4 O at 1.48 to 1.49 Å", "O1": "1 S at 1.48 Å, 1 Li at 1.93 Å and 2 K at 2.74 and 2.92 Å", "O2, O3 and O5": "1 S at 1.48 to 1.49 Å, 1 Li at 1.89 to 1.94 Å, 1 Na at 2.39 to 2.64 Å and 1 K at 2.81 to 2.90 Å", "O4": "1 S at 1.48 Å, 1 Li at 1.98 Å and 2 K at 2.69 and 3.44 Å", "O6": "1 S at 1.48 Å, 1 Li at 1.91 Å and 2 Na at 2.39 and 2.96 Å", "O7": "1 S at 1.49 Å, 2 Li at 1.97 Å and 1 K at 3.05 Å", "O8": "1 S at 1.48 Å, 2 Na at 2.43 Å and 1 K at 2.87 Å"}, "shortest_distances_of_other_pairs_Å": {"Li–Li": 2.91, "Na–S": 3.06, "K–S": 3.44, "Na–Li": 3.47, "K–Na": 3.73, "Na–Na": 3.99}, "lowest_mixture_of_other_formulas": [{"formula": "KLiSO4", "space_group": "P31c", "share_of_atoms": 0.5, "formation_energy_eV_per_atom": -2.053, "structure_is_from": "the Materials Project"}, {"formula": "NaLiSO4", "space_group": "P31c", "share_of_atoms": 0.5, "formation_energy_eV_per_atom": -2.009, "structure_is_from": "the Materials Project"}], "energy_above_that_mixture_meV_per_atom": -5}, "notes_on_the_results": {"notes": ["Through its 7 O, Na shares edges with 2 Na and 2 S, and corners with 5 Li and 3 S. Through its 4 O, Li1 shares corners with 2 Na, 1 Li (Li–O–Li 95°) and 4 S. Through its 4 O, Li2 shares corners with 3 Na, 1 Li (Li–O–Li 95°) and 4 S. Through its 4 O, S1 shares corners with 1 Na and 5 Li. Through its 4 O, S2 shares edges with 2 Na, and corners with 2 Na and 3 Li. That count leaves out K.", "The formation energy is relative to bcc K, bcc Na, bcc Li, orthorhombic S₈ and O₂ molecules.", "The relaxed crystal is itself among the listed phases, one from the Materials Project, and the Materials Project or the COD lists a sample in its space group.", "No moments survive from a start with parallel spins.", "The band gap is indirect, from the zone-boundary point k = (0.5, 0, 0.5) to Γ. The least direct gap lies at Γ. Here k is in the reciprocal axes of the conventional cell."]}, "run_times": {"relaxation_and_ground_state": ["The learned potential PET-MAD, first guess at the structure, which DFT may not use (56 atoms): 19 s on 4 vCPUs (Intel Xeon).", "r²SCAN single point, 2 runs (56 atoms): 27 s (18 k-points, spin-polarised) and 32 s (56 k-points) on 16 vCPUs (AMD EPYC).", "r²SCAN relaxation (56 atoms, 18 k-points, 5 steps): 26 s on 16 vCPUs (AMD EPYC).", "r²SCAN single point with band energies, 2 runs (56 atoms, 18 k-points): 27 s (bands at 17 k-points) and 45 s (bands at 40 k-points) on 16 vCPUs (AMD EPYC).", "Together these used 43 vCPU-minutes."]}}